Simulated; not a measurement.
{"material": "amorphous SiO₂/largely crystalline HfO₂ with an oxide layer of 50% Li and 50% Nb", "family": "dipole layers between amorphous silica and largely crystalline hafnia", "design": {"dopant": "Li", "codopant": "Nb", "share": 50}, "added_cations_1e14_per_cm2": {"Li": 3.63, "Nb": 3.63}, "method": "Learned potentials made this structure. NEP89 quenched the two films, and PET-MAD relaxed them, and then, with every mass set to 25 u, melted the middle of the stack at 5000 K, held it at 3200 K for 4.5 ps, cooled it to 1400 K in 9 ps and then to 100 K, and relaxed it. r²SCAN at 500 eV (PAW, Γ point, dipole correction) then relaxed it for up to 12 steps, towards 0.12 eV/Å. Atoms tagged 0 stayed where the potentials put them, and those tagged 2 moved as one body. The undoped stacks' and crystalline oxides' values were calculated beforehand in the DFT code, with the same PAW files. A threshold shift is the vacuum step of a blank, which is the same stack with a layer of HfO₂, less this stack's.", "check_against_measurements": "This method missed its check: for six elements, differences between mean shifts were 0.32 V off, where 0.25 was allowed and predicting no change gives 0.44. That supports a large change's direction, and not its size. The other quantities are unchecked. No measured shift was compared for Li. No measured shift was compared for Nb.", "limits": "There is no silicon channel, gate metal or fixed charge, and the layer was put at the interface by hand. The potentials have no explicit long-range electrostatics. PET-MAD's energies favour large dipoles more than r²SCAN's do, so it probably exaggerates differences between layers. The slab's free faces can set its gap. The melt's height is fixed by an assumed volume for each oxide, which the added thickness mostly repeats.", "note": "This is one small glass. Its step scatters from glass to glass by 0.6 to 1.2 V, depending on the layer, so only the mean of many is a prediction. A state's shares are as the DFT code divides it among the atoms, and another division would give other shares.", "zero_of_the_shifts": "The blank only adds HfO₂ to HfO₂, which should shift nothing, yet its vacuum step lies 0.26 ± 0.05 V from that of the stack with no layer, for an unknown cause. So the zero of these shifts is unsure by about that much, and those from the blank were mostly more negative than the measured ones.", "threshold_shift_of_all_cells_V": {"mean": -0.575, "standard_error": 0.079, "cells": 125, "mean_from_the_stack_with_no_layer": -0.315}, "r2SCAN": {"vacuum_step_hafnia_less_silica_eV": 1.588, "slab_gap_eV": 2.188, "highest_filled_state_shares": {"O": 0.95, "Si": 0.0, "Hf": 0.05, "Nb": 0.0, "Li": 0.0}, "lowest_empty_state_shares": {"O": 0.35, "Si": 0.02, "Hf": 0.02, "Nb": 0.6, "Li": 0.0}, "threshold_shift_V": -3.01, "largest_force_left_eV_per_angstrom": 0.094, "dopants": {"Li": {"effective_coordination_number": 2.86, "oxygen_bond_angstrom": 2.005, "share_of_its_oxygens_on_Si": 0.54, "share_of_its_oxygens_on_Hf": 0.62}, "Nb": {"effective_coordination_number": 4.12, "oxygen_bond_angstrom": 1.887, "share_of_its_oxygens_on_Si": 0.39, "share_of_its_oxygens_on_Hf": 0.61}}, "Si_O_Si_bridges": 42, "oxygens_on_one_Si": 12, "O_O_bonds": 0}, "structure_from_the_learned_potentials": {"cell_angstrom": [10.5, 10.5, 29.0], "elements": "O O Si O O O O O O Si Si O Si Si Si O O O Si O O O Si O O O Si Si O O Si O O O Si O Si O O Si O O O O O Si O Si O Si Si O O Si Si Si O O O O O Si O O O O Si Si O O O O Hf Hf O Hf O O Hf O Hf O O Hf Hf O Hf O Hf O O O O O O Hf O O O O O Hf O Hf O O Hf Hf O O Hf O O O O O O O O O Hf O O O O Hf O O Hf Hf Hf O O Hf O Hf Hf O O O O O Hf O Nb O Li O Nb O O Nb O O O Li Li O Li O Nb O O O", "tags": "10000100011111010100010000011110100100011101110110011100100100010010101011121212111122212122221111112211112121212221212212112212111122222222112211111111111111111111", "positions_angstrom": [[5.253, 4.506, 10.302], [2.27, 1.735, 8.542], [4.449, 5.534, 6.344], [8.019, 7.15, 5.352], [8.524, 3.012, 6.576], [10.474, 5.034, 10.567], [5.318, 6.712, 5.603], [0.569, 9.319, 8.792], [6.514, 10.289, 7.842], [1.825, 2.262, 9.996], [2.851, 0.105, 12.181], [5.571, 8.747, 9.754], [1.034, 10.305, 14.564], [6.737, 0.065, 15.862], [6.81, 8.898, 8.659], [4.113, 0.76, 12.959], [5.598, 1.404, 5.979], [8.308, 9.039, 9.298], [6.651, 0.181, 6.244], [6.735, 7.722, 7.549], [9.37, 0.597, 7.995], [6.75, 0.378, 12.536], [8.494, 4.187, 7.689], [1.124, 5.967, 8.467], [9.398, 8.479, 7.042], [2.342, 7.92, 7.32], [1.857, 1.486, 6.954], [9.786, 3.558, 10.308], [2.438, 1.254, 11.093], [10.442, 1.039, 14.48], [7.562, 9.57, 13.12], [7.057, 4.287, 8.389], [2.654, 6.618, 13.634], [2.818, 5.676, 6.25], [5.484, 4.293, 8.734], [5.637, 7.384, 15.401], [4.62, 2.615, 6.477], [8.17, 0.663, 5.807], [8.886, 5.684, 7.272], [4.329, 9.826, 10.04], [3.541, 9.313, 11.394], [1.098, 4.609, 12.852], [1.88, 10.378, 6.722], [3.611, 4.386, 12.376], [2.196, 3.853, 9.882], [1.455, 5.31, 9.912], [4.791, 5.529, 7.939], [2.44, 5.488, 12.522], [5.072, 0.705, 10.496], [1.972, 9.331, 7.955], [1.638, 6.504, 7.001], [0.256, 2.257, 10.502], [8.847, 6.313, 13.183], [5.15, 4.25, 11.908], [9.27, 1.555, 6.672], [6.573, 7.714, 5.93], [9.555, 0.4, 17.061], [0.367, 1.914, 6.395], [4.869, 4.063, 5.744], [6.716, 8.215, 12.758], [4.868, 2.918, 8.078], [9.285, 6.987, 6.39], [3.149, 9.836, 8.947], [5.675, 2.744, 12.174], [9.59, 3.572, 8.717], [6.321, 9.27, 5.457], [5.432, 1.16, 12.062], [9.541, 9.507, 8.298], [1.489, 10.139, 12.946], [3.066, 2.214, 6.157], [2.246, 6.19, 11.018], [0.346, 6.641, 5.999], [5.167, 8.477, 17.045], [8.165, 0.336, 19.126], [9.912, 5.932, 19.939], [3.112, 0.723, 22.111], [6.588, 0.502, 20.083], [8.361, 9.814, 21.632], [4.983, 6.221, 19.438], [6.61, 7.41, 23.646], [0.026, 8.902, 17.508], [8.302, 5.036, 18.032], [10.094, 0.822, 19.938], [6.776, 6.599, 14.054], [10.111, 5.97, 22.122], [3.107, 4.596, 23.596], [8.364, 3.306, 23.219], [1.449, 10.324, 18.044], [4.862, 8.557, 23.216], [2.521, 3.496, 19.223], [1.362, 7.086, 21.83], [4.86, 1.841, 21.826], [4.862, 7.089, 21.828], [3.109, 9.847, 23.579], [9.946, 3.272, 16.726], [8.337, 6.978, 18.931], [7.425, 1.556, 15.664], [2.444, 0.277, 15.145], [3.344, 4.782, 15.527], [8.025, 2.298, 18.663], [10.11, 7.409, 23.645], [3.111, 5.97, 22.122], [2.816, 0.698, 20.002], [1.292, 1.724, 19.2], [6.908, 9.927, 17.346], [6.877, 5.855, 20.061], [6.61, 5.973, 22.12], [2.654, 9.251, 19.335], [10.115, 2.156, 23.639], [9.529, 7.074, 17.19], [8.361, 8.56, 23.217], [5.138, 10.329, 15.647], [8.366, 4.565, 21.64], [1.365, 1.84, 21.82], [1.357, 9.812, 21.632], [9.004, 8.886, 18.877], [6.614, 9.852, 23.588], [1.253, 7.936, 18.753], [4.867, 9.813, 21.633], [10.116, 4.598, 23.597], [1.323, 5.165, 19.446], [3.111, 2.153, 23.646], [0.419, 9.027, 15.321], [1.701, 5.298, 17.422], [4.857, 4.562, 21.64], [4.861, 3.306, 23.221], [9.268, 3.678, 14.352], [6.612, 4.599, 23.59], [3.314, 3.833, 17.367], [9.416, 5.23, 16.258], [8.623, 3.849, 19.612], [6.476, 7.225, 18.022], [8.36, 7.089, 21.828], [10.113, 0.721, 22.113], [6.611, 2.159, 23.642], [1.362, 8.556, 23.217], [6.611, 0.724, 22.114], [3.114, 7.406, 23.648], [10.111, 9.85, 23.588], [8.363, 1.84, 21.826], [0.402, 6.017, 15.122], [0.039, 3.456, 19.46], [1.364, 3.305, 23.218], [1.362, 4.561, 21.637], [9.696, 4.703, 12.951], [8.771, 3.588, 11.556], [9.9, 8.058, 13.785], [3.996, 10.086, 17.88], [3.47, 0.841, 16.618], [4.532, 2.333, 16.621], [2.089, 2.087, 17.218], [2.294, 6.279, 15.588], [7.651, 5.516, 15.472], [4.248, 7.995, 18.903], [5.952, 5.407, 12.693], [6.483, 5.442, 17.013], [5.418, 7.773, 11.541], [3.054, 5.986, 20.046], [10.119, 0.449, 12.338], [4.871, 4.922, 17.995], [9.311, 1.785, 15.897], [3.159, 7.69, 16.37], [9.086, 9.505, 12.694], [7.538, 9.643, 14.766]]}, "structure_after_r2SCAN": {"cell_angstrom": [10.5, 10.5, 29.0], "elements": "O O Si O O O O O O Si Si O Si Si Si O O O Si O O O Si O O O Si Si O O Si O O O Si O Si O O Si O O O O O Si O Si O Si Si O O Si Si Si O O O O O Si O O O O Si Si O O O O Hf Hf O Hf O O Hf O Hf O O Hf Hf O Hf O Hf O O O O O O Hf O O O O O Hf O Hf O O Hf Hf O O Hf O O O O O O O O O Hf O O O O Hf O O Hf Hf Hf O O Hf O Hf Hf O O O O O Hf O Nb O Li O Nb O O Nb O O O Li Li O Li O Nb O O O", "tags": "10000100011111010100010000011110100100011101110110011100100100010010101011121212111122212122221111112211112121212221212212112212111122222222112211111111111111111111", "positions_angstrom": [[5.282, 4.542, 10.285], [2.27, 1.735, 8.542], [4.449, 5.534, 6.344], [8.019, 7.15, 5.352], [8.524, 3.012, 6.576], [10.536, 5.054, 10.548], [5.318, 6.712, 5.603], [0.569, 9.319, 8.792], [6.514, 10.289, 7.842], [1.88, 2.301, 9.997], [2.96, 0.193, 12.192], [5.568, 8.741, 9.731], [1.182, 10.425, 14.577], [6.885, 0.188, 15.8], [6.81, 8.898, 8.659], [4.269, 0.822, 12.904], [5.598, 1.404, 5.979], [8.309, 9.038, 9.285], [6.651, 0.181, 6.244], [6.735, 7.722, 7.549], [9.37, 0.597, 7.995], [6.899, 0.408, 12.379], [8.494, 4.187, 7.689], [1.124, 5.967, 8.467], [9.398, 8.479, 7.042], [2.342, 7.92, 7.32], [1.857, 1.486, 6.954], [9.828, 3.586, 10.317], [2.551, 1.336, 11.088], [10.566, 1.134, 14.474], [7.704, 9.626, 13.049], [7.057, 4.287, 8.389], [2.797, 6.653, 13.56], [2.818, 5.676, 6.25], [5.484, 4.293, 8.734], [5.808, 7.504, 15.328], [4.62, 2.615, 6.477], [8.17, 0.663, 5.807], [8.886, 5.684, 7.272], [4.357, 9.849, 10.022], [3.604, 9.373, 11.398], [1.22, 4.601, 12.798], [1.88, 10.378, 6.722], [3.704, 4.365, 12.352], [2.263, 3.878, 9.823], [1.516, 5.327, 9.912], [4.791, 5.529, 7.939], [2.552, 5.492, 12.501], [5.141, 0.723, 10.419], [1.972, 9.331, 7.955], [1.638, 6.504, 7.001], [0.317, 2.293, 10.482], [8.952, 6.379, 13.106], [5.244, 4.281, 11.896], [9.27, 1.555, 6.672], [6.573, 7.714, 5.93], [9.751, 0.488, 17.024], [0.367, 1.914, 6.395], [4.869, 4.063, 5.744], [6.844, 8.275, 12.715], [4.868, 2.918, 8.078], [9.285, 6.987, 6.39], [3.149, 9.836, 8.947], [5.817, 2.779, 12.077], [9.59, 3.572, 8.717], [6.321, 9.27, 5.457], [5.567, 1.195, 11.974], [9.541, 9.507, 8.298], [1.601, 10.243, 12.948], [3.066, 2.214, 6.157], [2.348, 6.197, 10.983], [0.346, 6.641, 5.999], [5.365, 8.574, 17.002], [8.372, 0.435, 19.086], [10.091, 6.02, 19.88], [3.306, 0.817, 22.054], [6.787, 0.64, 20.009], [8.555, 9.909, 21.576], [5.16, 6.318, 19.392], [6.804, 7.504, 23.589], [0.216, 8.996, 17.501], [8.475, 5.127, 17.993], [10.287, 0.93, 19.885], [6.91, 6.647, 14.015], [10.305, 6.064, 22.066], [3.301, 4.69, 23.539], [8.559, 3.4, 23.162], [1.639, 10.429, 18.015], [5.057, 8.652, 23.16], [2.706, 3.618, 19.154], [1.557, 7.181, 21.773], [5.054, 1.935, 21.769], [5.056, 7.183, 21.771], [3.303, 9.941, 23.522], [10.17, 3.398, 16.666], [8.514, 7.07, 18.902], [7.575, 1.676, 15.633], [2.599, 0.426, 15.103], [3.504, 4.865, 15.457], [8.29, 2.388, 18.527], [10.304, 7.503, 23.588], [3.306, 6.064, 22.066], [3.021, 0.812, 19.945], [1.488, 1.831, 19.175], [7.074, 10.016, 17.265], [7.064, 5.952, 20.003], [6.804, 6.067, 22.063], [2.852, 9.359, 19.304], [10.309, 2.25, 23.582], [9.747, 7.168, 17.162], [8.556, 8.654, 23.16], [5.287, 10.466, 15.577], [8.56, 4.659, 21.583], [1.56, 1.934, 21.764], [1.551, 9.906, 21.575], [9.181, 8.979, 18.831], [6.808, 9.946, 23.532], [1.458, 8.031, 18.719], [5.061, 9.907, 21.576], [10.31, 4.693, 23.54], [1.51, 5.269, 19.408], [3.305, 2.247, 23.589], [0.601, 9.118, 15.305], [1.845, 5.422, 17.342], [5.051, 4.657, 21.583], [5.055, 3.4, 23.164], [9.35, 3.738, 14.336], [6.806, 4.693, 23.534], [3.505, 3.934, 17.301], [9.604, 5.352, 16.246], [8.816, 3.929, 19.566], [6.668, 7.33, 17.966], [8.554, 7.183, 21.771], [10.307, 0.815, 22.056], [6.805, 2.253, 23.585], [1.556, 8.65, 23.16], [6.805, 0.818, 22.057], [3.308, 7.501, 23.592], [10.305, 9.944, 23.531], [8.557, 1.934, 21.769], [0.513, 6.08, 14.966], [0.227, 3.561, 19.404], [1.558, 3.399, 23.162], [1.556, 4.655, 21.58], [9.821, 4.773, 12.97], [8.854, 3.627, 11.583], [10.109, 8.114, 13.774], [4.185, 10.176, 17.835], [3.653, 0.946, 16.594], [4.727, 2.437, 16.595], [2.282, 2.19, 17.178], [2.424, 6.343, 15.556], [7.839, 5.656, 15.446], [4.414, 8.076, 18.816], [6.026, 5.455, 12.663], [6.696, 5.493, 17.007], [5.329, 7.864, 11.726], [3.245, 6.087, 19.987], [10.207, 0.56, 12.453], [5.046, 5.027, 17.94], [9.453, 1.902, 15.916], [3.319, 7.762, 16.257], [9.232, 9.543, 12.637], [7.669, 9.783, 14.678]]}, "run_times": ["melt and quench of 2 cells with the learned potential PET-MAD, 64 runs (164 atoms): 2,127 to 5,883 s each on 4 vCPUs (AMD EPYC, Intel Xeon).", "r²SCAN relaxation, 125 runs (164 atoms): 100 to 627 s each on 16 vCPUs (AMD EPYC, Intel Xeon).", "HSE06 single point, 4 runs (164 atoms): 667 to 823 s each on 16 vCPUs (AMD EPYC, Intel Xeon)."]}